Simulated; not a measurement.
{"formula": "Sc4MgIr5", "space_group": "P4/mmm", "property": "orbital make-up of the electronic states", "method": {"name": "r²SCAN, with Löwdin's projections of the states", "program": "our DFT code", "known_error": "In our tests on 61 crystals, our DFT code and VASP agreed within 0.05 eV on a centre and 1 point on a share nine times in ten, but another choice of orbitals often changes a share by 10 to 60% of itself, and typically moves a centre by 0.1 eV, or by 0.3 for an early metal's d and 0.7 for a metal's p."}, "notes": ["Our DFT code projects the states on free atoms' orbitals, made orthogonal by Löwdin's method, and our own script averages over energy, so counts and shares are approximate.", "A shell's centre is the mean energy of the middle 80% of its filled states, over all its element's atoms, and its marks are the means around their 10% and 90% points. Its count includes its share of the bonds, so a formally empty shell has one too.", "Energies are from the Fermi level, and states are counted down to −12 eV, or −17 for Sc 3d. A shell may have gaps between its marks, so its centre is a mean and needn't be a level. Weight in a distant band can pull a mark far out, and the centre too.", "Densities of states are of both spins, and are converged to about 5%, except beside narrow peaks and in dips. Those at the Fermi level are averaged over about 0.1 eV, so beside a steep edge they take in its tail.", "The rest of the states lies in shells that aren't named, such as most elements' outer s, or in no orbital, as between the atoms. Most metals' empty p shells aren't projected on, so their neighbours' counts and shares take in part of that weight.", "The d shell of Sc is wide enough to take in part of the neighbours' states, so its weight in the filled states and at the Fermi level can be too high.", "These states are calculated without spin–orbit coupling, which would split Ir 5d."], "values": {"filled_shells": {"Sc 3d": {"electrons_per_atom": 1.9, "centre_eV": -2.69, "lower_mark_eV": -4.6, "upper_mark_eV": -0.7}, "Ir 5d": {"electrons_per_atom": 8.2, "centre_eV": -2.7, "lower_mark_eV": -4.2, "upper_mark_eV": -1.3}}, "states_at_the_fermi_level_per_eV_per_atom": 0.22, "mean_states_per_eV_per_atom_in_ranges_from_the_fermi_level": {"−1.5 to 0 eV": 0.61, "−0.3 to 0 eV": 0.3, "0 to 0.3 eV": 0.18, "0 to 1.5 eV": 0.38}, "shares_at_the_fermi_level_percent": {"Ir 5d": 36, "Sc 3d": 29, "the rest": 35}, "states_at_the_fermi_level_per_eV_per_atom_of_its_element": {"Sc 3d": 0.16, "Ir 5d": 0.16}}, "structure": {"cell": {"a": 3.192, "c": 15.869}, "sites": [["Sc", "2g", 0, 0, 0.193], ["Sc", "2g", 0, 0, 0.3977], ["Mg", "1a", 0, 0, 0], ["Ir", "1d", 0.5, 0.5, 0.5], ["Ir", "2h", 0.5, 0.5, 0.0961], ["Ir", "2h", 0.5, 0.5, 0.2975]], "relaxed_in": "r²SCAN", "starting_structure": "a calculated one from the Open Quantum Materials Database"}, "ground_state": {"method": "r²SCAN", "program": "our DFT code", "energy_above_hull_meV_per_atom": 4, "magnetic_order": "none"}, "notes_on_the_results": {"notes": ["Within 1.5 eV of the Fermi level the density of states, per eV and atom and averaged over about 0.1 eV, is highest (1.32) at the lower end of that range. Within 1.5 eV of the Fermi level it is lowest (0.12) at +0.60 eV."]}, "run_times": {"this_property": ["Our DFT code, r²SCAN single point with density of states (10 atoms, 363 k-points, 2,205-point k-mesh for the density of states): 16 s on 16 vCPUs (AMD EPYC)."]}}